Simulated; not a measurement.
{"subject": "CdTe with Br on 6.25% of the Te sites (9.0×10²⁰ cm⁻³)", "series": ["Dopants on 6.25% of the Te sites of CdTe (9.0×10²⁰ cm⁻³)", "Br on Te in CdTe"], "host": {"name": "CdTe", "space_group": "F-43m", "conventional_vectors_ang": {"a": [6.517, 0.0, 0.0], "b": [0.0, 6.517, 0.0], "c": [0.0, 0.0, 6.517]}, "about": "Its lattice was relaxed beforehand in our DFT code, with r²SCAN+rVV10.", "conduction_edge_at": "Γ", "valence_edge_at": "Γ"}, "cell": {"about": "One neutral dopant in a periodic cell with the undoped lattice, so the dopants form an ordered array, all of them substitutional, with no pairs, clusters or compensating defects. It doesn't show whether so much can be dissolved, or how much of it would be active in a real sample. In particular, one neutral dopant can't form a negative DX centre by taking another's electron.", "formula": "Cd16Te15Br", "nearest_dopants_apart_ang": 11.3, "vectors_ang": [[-6.517, 6.517, 6.517], [6.517, -6.517, 6.517], [6.517, 6.517, -6.517]]}, "structure": {"method": "r²SCAN in VASP 6.6.1 (our patched build), on a k-mesh of 3×3×3, through Γ, with our own optimiser. PBEsol first relaxed 6 starts with no symmetry in a cell of 64 atoms: the dopant on its site, with its neighbours moved out or in, with a bond broken in either of two ways, and shaken. r²SCAN then relaxed the lowest few there, each with the symmetry that it nearly had, and the best once more with no symmetry and a bond stretched. The lowest, and up to three others that might be lower at this concentration, were then relaxed in this cell. A form with less symmetry is taken only if it's lower by about 0.03 eV. In r²SCAN, a dopant whose valence differs from the replaced atom's began with a moment, and unless one is given lost it, or was lower without it. A hybrid's own relaxation, which wasn't run, might trap a carrier that this leaves free.", "site": "Te site, beside 4 Cd", "point_group": "-43m", "keeps_the_site's_symmetry": true, "dopant's_move_ang": 0.0, "bonds_ang": ["Cd 2.898", "Cd 2.898", "Cd 2.898", "Cd 2.898"], "the_replaced_atom's_bonds_ang": ["Cd 2.822", "Cd 2.822", "Cd 2.822", "Cd 2.822"], "atoms_near_the_dopant_ang": ["Br 0.000 0.000 0.000", "Cd -1.673 1.673 1.673", "Cd -1.673 -1.673 -1.673", "Cd 1.673 -1.673 1.673", "Cd 1.673 1.673 -1.673"]}, "lattice_strain": {"method": "r²SCAN in VASP 6.6.1 (our patched build): the doped cell's stress, less the undoped cell's and corrected for the plane waves' cutoff and the forces left on its atoms, over the host's stiffness. This is the strain that would free the cell, to first order, averaged over the dopant's orientations. It includes the free carriers' own effect. The bands below are at the undoped lattice, and the gap's further change is the undoped host's under this strain, in r²SCAN.", "known_error": "Against measured lattices, for 17 dopants in Si, Ge, diamond, GaAs, GaSb and two oxides, the median error in the strain over the dopants' density was 0.25 Å³, or 9%, with every sign right, which passed our check. In those oxides, Nb's in SrTiO₃ was 1% too large, and Sn's in In₂O₃ 37% too small. It has no layered host. ", "mean_linear_strain_percent": 0.26, "linear_strain_over_the_dopants'_density_ang3": 2.88, "gap's_further_change_eV": -0.025}, "bands": {"method": "Each method is a self-consistent run in VASP 6.6.1 (our patched build) on the structure above, with a Gaussian smearing of 0.08 eV and no spin–orbit coupling. Our own script unfolds its orbitals by projecting them on the host's Bloch states. A doped cell's band edge is where most of the weight of the host's edge state has gone, so the dopant's own states may lie in the gap beyond it. Where the dopant splits degenerate states, an edge or valley is the mean of those that fold onto one k-point of the cell. Changes are from the same cell with no dopant, and an edge's own shift is against the mean potential at the cores of the host's atoms beyond the dopant's neighbours. A share on an atom is that of the weight within all the atoms' spheres. Carriers count as free where over half of their orbital (or 35%, if that gives a whole number of them) lies on the host's few states nearest the edge, or nearly all on its nearest dozen, and the edge itself holds some. Two filled orbitals that share one such state evenly count as one. The plane waves reach 330 eV, with the PAW files Br_GW, Cd_GW and Te_GW. The undoped host's Fermi surface for that many carriers comes from fine k-meshes of its primitive cell, in the same method, at 0 K, and gives the rigid bands' values. The unfolded band's shift and slope at 4 pairs of k-points then give the values with the dopant, and those with the same carriers in a uniform background in its place. Those points lie away from the array's Bragg planes, on HSE06's surface for the nearest of 0.5, 1, 2 or 3 carriers in the cell. An ordered array also slows an orbital just by mixing in the host's states that it folds nearby, as a random alloy wouldn't. So the slope is divided by that which the same mixture of up to 14 of the nearest would have in the rigid bands. The Fermi level and the edges keep the array's repulsion between those states, except among nearly level ones, whose mean is taken. The optical mass is ne²/ε₀ωp², with ωp unscreened, so a measured plasma edge lies lower by about √ε∞. It has no enhancement by phonons. None of these functionals has the carriers' dynamical screening, which narrows a real doped crystal's gap, and only the hybrid has part of their exchange. The absorption edge is the lowest vertical transition that the carriers don't block, whether or not it's allowed, with no excitons or band tails. The band that holds no carriers is taken to shift as its edge does. The array folds host states near the conduction edge onto each other, and the dopant's self-consistent potential mixes them. The scattering potential is the root-mean-square matrix element between those that first become nearly level, about 1.06 eV from the edge and 0.96 Å⁻¹ apart, times the cell's volume. Where a second band is nearly level at the same wavevector, the mean includes the element with it too, which may be zero by symmetry. In the Born approximation the rate of scattering between them goes as its square. It isn't a mobility, and says nothing of scattering between other states. It's left out where the dopant mixes them strongly with further levels.", "known_error": "The masses missed our check against measured plasma energies: for 10 pairs of host and dopant, HSE06's median error was 32%, and the meta-GGAs' 19 to 34%. In HSE06, Mo in In₂O₃ got no mass, and counts as a miss. P in Ge was within 1%, Sn in In₂O₃ about 10% too light, C in GaAs 45% too heavy, and Nb in SrTiO₃ 65% too light. Two labs' masses for Al in ZnO themselves differ by a factor of 1.8. The rise of the absorption edge, or of the Fermi level over the valence edge, missed our check: for 10 donors in oxides and GaN, HSE06's was always above the measured one, by a median of 0.24 eV, or 82%, and the meta-GGAs' by 0.23 to 0.29 eV. It had the right order in 39 of the 41 pairs of one lab's samples that differ by over 0.05 eV. The gap's narrowing by carriers missed our check: for Si in β-Ga₂O₃ and Zn in GaAs, HSE06 gave only about 12% of that inferred from measurements, and the meta-GGAs about 5%. In our tests on F in ZnO and Al in Si, a cutoff of 620 eV with finer grids moved the meta-GGAs' change of gap, Fermi level and mass by at most 1%. For Al in 54 atoms of Si, a finer k-mesh moved HSE06's by 3%, 1% and under 1%. The array's shape matters. For 147 dopants in two shapes of cell, scaled to one concentration, r²SCAN's change of gap differed by a median of 0.012 eV (28% of it), and for one in ten by over 0.04 eV, or more than its own size. Between two shapes of cell, for 120 donors and acceptors in r²SCAN, the dopant's effect on the Fermi level differed by a median of 0.006 eV (2% of its depth), and for one in ten by over 0.04 eV (9%). Its effect on the mass differed by under 4% of the mass for nine in ten. ", "HSE06, a screened hybrid": {"k_mesh": "2×2×2, shifted off Γ", "spin": "It was run without spin.", "outcome": "Each dopant gives 1 free electron to the host's conduction band, or 9.0×10²⁰ cm⁻³.", "undoped_gap_eV": 1.541, "gap_change_eV": -0.126, "conduction_edge": {"shift_eV": -0.241, "weight_kept_percent": 96, "on_the_dopant_percent": 2.1}, "valence_edge": {"shift_eV": -0.116, "weight_kept_percent": 93, "on_the_dopant_percent": 0.9}, "free_electrons": {"with_the_dopant": {"fermi_level_above_the_conduction_edge_eV": 1.195, "fermi_level_above_the_valence_edge_eV": 2.611, "absorption_edge's_rise_eV": 1.187, "optical_mass_in_electron_masses": 0.363, "unscreened_plasma_energy_eV": 1.85}, "undoped_in_a_uniform_background": {"gap_change_eV": -0.076, "fermi_level_above_the_conduction_edge_eV": 1.227, "absorption_edge's_rise_eV": 1.269, "optical_mass_in_electron_masses": 0.353, "unscreened_plasma_energy_eV": 1.88}, "undoped_with_rigid_bands": {"fermi_level_above_the_conduction_edge_eV": 1.191, "absorption_edge's_rise_eV": 1.308, "optical_mass_in_electron_masses": 0.358, "unscreened_plasma_energy_eV": 1.87, "states_at_the_fermi_level_per_eV_cm3": 4.8e+21}}, "band_at_the_fermi_surface": {"slope_over_the_undoped_band's": 0.98, "at_each_pair_of_k_points": [0.91, 0.93, 1.02, 1.01], "with_only_the_seven_nearest_put_down_to_the_array": 0.96, "with_the_array's_own_slowing": 0.8, "weight_kept_percent": 74, "on_the_dopant_percent": 4.0, "mostly_in_its_shell": "s", "on_the_replaced_atom_when_undoped_percent": 2.9}, "scattering_potential_for_electrons_eV_ang3": 84.0, "notes": ["The dopant's effect on the Fermi level's depth is uncertain, as another method's note shows."]}, "r²SCAN, a meta-GGA": {"k_mesh": "6×6×6, shifted off Γ", "spin": "It was run without spin.", "outcome": "Each dopant gives 1 free electron to the host's conduction band, or 9.0×10²⁰ cm⁻³.", "undoped_gap_eV": 1.208, "gap_change_eV": -0.086, "conduction_edge": {"shift_eV": -0.198, "weight_kept_percent": 96, "on_the_dopant_percent": 1.9}, "valence_edge": {"shift_eV": -0.112, "weight_kept_percent": 92, "on_the_dopant_percent": 0.9}, "free_electrons": {"with_the_dopant": {"fermi_level_above_the_conduction_edge_eV": 1.125, "fermi_level_above_the_valence_edge_eV": 2.247, "absorption_edge's_rise_eV": 1.148, "optical_mass_in_electron_masses": 0.375, "unscreened_plasma_energy_eV": 1.82}, "undoped_in_a_uniform_background": {"gap_change_eV": -0.02, "fermi_level_above_the_conduction_edge_eV": 1.143, "absorption_edge's_rise_eV": 1.232, "optical_mass_in_electron_masses": 0.366, "unscreened_plasma_energy_eV": 1.84}, "undoped_with_rigid_bands": {"fermi_level_above_the_conduction_edge_eV": 1.141, "absorption_edge's_rise_eV": 1.249, "optical_mass_in_electron_masses": 0.367, "unscreened_plasma_energy_eV": 1.84, "states_at_the_fermi_level_per_eV_cm3": 5.1e+21}, "rigid_bands'_change_with_spin_orbit_coupling": {"fermi_level's_depth_eV": -0.003, "optical_mass_percent": 1}}, "band_at_the_fermi_surface": {"slope_over_the_undoped_band's": 0.98, "at_each_pair_of_k_points": [0.92, 0.94, 1.01, 1.0], "with_only_the_seven_nearest_put_down_to_the_array": 0.96, "with_the_array's_own_slowing": 0.81, "weight_kept_percent": 77, "on_the_dopant_percent": 3.7, "mostly_in_its_shell": "s", "on_the_replaced_atom_when_undoped_percent": 2.8}, "scattering_potential_for_electrons_eV_ang3": 79.0, "notes": ["The dopant's effect on the Fermi level's depth is uncertain. Against the uniform background it's -0.02 eV by the sampled k-points, but -0.05 eV by the two cells' own k-meshes, of a depth of 1.13 eV."]}, "TASK, a meta-GGA made for band gaps": {"k_mesh": "6×6×6, shifted off Γ", "spin": "It was run without spin.", "outcome": "Each dopant gives 1 free electron to the host's conduction band, or 9.0×10²⁰ cm⁻³.", "undoped_gap_eV": 1.981, "gap_change_eV": -0.102, "conduction_edge": {"shift_eV": -0.216, "weight_kept_percent": 97, "on_the_dopant_percent": 1.8}, "valence_edge": {"shift_eV": -0.115, "weight_kept_percent": 92, "on_the_dopant_percent": 0.8}, "free_electrons": {"with_the_dopant": {"fermi_level_above_the_conduction_edge_eV": 1.025, "fermi_level_above_the_valence_edge_eV": 2.904, "absorption_edge's_rise_eV": 1.043, "optical_mass_in_electron_masses": 0.423, "unscreened_plasma_energy_eV": 1.72}, "undoped_in_a_uniform_background": {"gap_change_eV": -0.057, "fermi_level_above_the_conduction_edge_eV": 1.04, "absorption_edge's_rise_eV": 1.101, "optical_mass_in_electron_masses": 0.415, "unscreened_plasma_energy_eV": 1.73}, "undoped_with_rigid_bands": {"fermi_level_above_the_conduction_edge_eV": 1.025, "absorption_edge's_rise_eV": 1.144, "optical_mass_in_electron_masses": 0.419, "unscreened_plasma_energy_eV": 1.72, "states_at_the_fermi_level_per_eV_cm3": 5.3e+21}}, "band_at_the_fermi_surface": {"slope_over_the_undoped_band's": 0.99, "at_each_pair_of_k_points": [0.92, 0.94, 1.03, 1.02], "with_only_the_seven_nearest_put_down_to_the_array": 0.97, "with_the_array's_own_slowing": 0.83, "weight_kept_percent": 79, "on_the_dopant_percent": 3.2, "mostly_in_its_shell": "s", "on_the_replaced_atom_when_undoped_percent": 2.7}, "scattering_potential_for_electrons_eV_ang3": 68.0, "notes": ["The dopant's effect on the Fermi level's depth is uncertain. Against the uniform background it's -0.01 eV by the sampled k-points, but -0.05 eV by the two cells' own k-meshes, of a depth of 1.03 eV."]}, "LAK, a meta-GGA made for gaps and bonding": {"k_mesh": "6×6×6, shifted off Γ", "spin": "It was run without spin.", "outcome": "Each dopant gives 1 free electron to the host's conduction band, or 9.0×10²⁰ cm⁻³.", "undoped_gap_eV": 1.411, "gap_change_eV": -0.097, "conduction_edge": {"shift_eV": -0.205, "weight_kept_percent": 96, "on_the_dopant_percent": 2.0}, "valence_edge": {"shift_eV": -0.109, "weight_kept_percent": 92, "on_the_dopant_percent": 0.9}, "free_electrons": {"with_the_dopant": {"fermi_level_above_the_conduction_edge_eV": 1.074, "fermi_level_above_the_valence_edge_eV": 2.388, "absorption_edge's_rise_eV": 1.085, "optical_mass_in_electron_masses": 0.371, "unscreened_plasma_energy_eV": 1.83}, "undoped_in_a_uniform_background": {"gap_change_eV": -0.008, "fermi_level_above_the_conduction_edge_eV": 1.094, "absorption_edge's_rise_eV": 1.194, "optical_mass_in_electron_masses": 0.362, "unscreened_plasma_energy_eV": 1.85}, "undoped_with_rigid_bands": {"fermi_level_above_the_conduction_edge_eV": 1.097, "absorption_edge's_rise_eV": 1.205, "optical_mass_in_electron_masses": 0.362, "unscreened_plasma_energy_eV": 1.86, "states_at_the_fermi_level_per_eV_cm3": 5e+21}}, "band_at_the_fermi_surface": {"slope_over_the_undoped_band's": 0.98, "at_each_pair_of_k_points": [0.91, 0.93, 1.01, 1.0], "with_only_the_seven_nearest_put_down_to_the_array": 0.95, "with_the_array's_own_slowing": 0.78, "weight_kept_percent": 73, "on_the_dopant_percent": 3.9, "mostly_in_its_shell": "s", "on_the_replaced_atom_when_undoped_percent": 2.8}, "scattering_potential_for_electrons_eV_ang3": 84.0, "notes": ["The dopant's effect on the Fermi level's depth is uncertain. Against the uniform background it's -0.02 eV by the sampled k-points, but -0.05 eV by the two cells' own k-meshes, of a depth of 1.07 eV."]}, "agreement": "The methods agree on the number of free carriers. At the undoped lattice the gap narrows in HSE06, r²SCAN, TASK and LAK. Against the rigid bands', the optical mass changes by no more than 8% in HSE06, r²SCAN, TASK and LAK."}, "repeat_in_a_second_code": {"method": "This case was drawn to be run in PBEsol in both VASP and Quantum ESPRESSO 7.5 (PseudoDojo's norm-conserving potentials, at 90 Ry), on the same structure and k-points. That tests the programs and potentials, and not the functional or our unfolding, since both take VASP's weights. Nor are these strains predictions, as the atoms aren't at rest in PBEsol.", "gap_change_eV": {"VASP": -0.067, "Quantum ESPRESSO": -0.067, "difference_percent": 0}, "conduction_band's_slope_over_the_undoped_one's": {"VASP": 0.973, "Quantum ESPRESSO": 0.973, "difference_percent": 0}, "scattering_potential_for_electrons_eV_ang3": {"VASP": 73, "Quantum ESPRESSO": 73, "difference_percent": 0}, "linear_strain_over_the_dopants'_density_ang3": {"VASP": 3.35, "Quantum ESPRESSO": 3.29, "difference_percent": -2}}, "run_times": ["PBEsol bands of the doped cell in Quantum ESPRESSO (32 atoms): 1,103 s on 32 vCPUs (AMD EPYC).", "PBEsol bands of the undoped cell in Quantum ESPRESSO (32 atoms): 982 s on 32 vCPUs (Intel Xeon)."]}